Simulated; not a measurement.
{"formula": "Mo3PtCuN", "space_group": "P2_13", "property": "relaxed structure and formation energy", "method": {"name": "r²SCAN", "program": "dft", "known_error": "On alloys and other crystals with few anions or none in our tests, it missed measured formation enthalpies by 0.05 eV per atom and volumes by 1.5% on average. Its competing phases and elements may have used any of our builds. Put on one zero, their energies agreed within 0.13 meV per atom in nine of ten, but about one magnetic run in fifty ended in another state."}, "notes": ["A learned potential took the relaxation's first steps, and DFT finished it. No distortion of lower symmetry was looked for, except any that an order of spins or orbitals brings, so the crystal may be unstable against one.", "The values with spin–orbit coupling rest on a further run, with no atom moved. All the others leave it out.", "The hull is built from a list of measured and predicted phases of these elements, in the same method. Most of those were relaxed by a learned potential and then loosely by DFT, which in a few left the potential's cell as it was.", "In our tests the cohesive energies of 22 transition metals missed by 0.4 eV per atom on average, and a compound carries its elements' errors in proportion.", "The states at the Fermi level are averaged over about 0.1 eV.", "The formation energy is relative to bcc Mo, fcc Pt, fcc Cu and N₂ molecules.", "Our list of phases has no other structure of this formula, so none was compared."], "values": {"formation_energy_eV_per_atom": -0.343, "energy_above_hull_meV_per_atom": 0, "cohesive_energy_eV_per_atom": 5.55, "band_gap_eV": 0.0, "states_at_fermi_level_per_eV_per_atom": 0.31, "unenhanced_sommerfeld_coefficient_mJ_per_K2_per_mol_of_atoms": 0.74, "density_g_per_cm3": 12.06, "volume_Å3_per_atom": 12.86, "magnetic_order": "none", "formation_energy_with_spin_orbit_eV_per_atom": -0.342, "band_gap_with_spin_orbit_eV": 0.0, "states_at_fermi_level_with_spin_orbit_per_eV_per_atom": 0.32, "dimensions_of_bonding": 3, "is_polar": false, "nearest_neighbours_Å": {"Mo–N": 2.1, "Pt–Cu": 2.52}, "neighbours": {"Mo": "2 N at 2.10 and 2.14 Å (155° apart), 3 Cu (1 at 2.71, 1 at 2.79 and 1 at 2.92 Å), 6 Mo (2 at 2.75, 2 at 2.85 and 2 at 2.93 Å) and 3 Pt (2 at 2.82 and 1 at 2.84 Å)", "Pt": "3 Cu at 2.52 Å and 9 Mo (6 at 2.82 and 3 at 2.84 Å)", "Cu": "3 Pt at 2.52 Å and 9 Mo (3 at 2.71, 3 at 2.79 and 3 at 2.92 Å)", "N": "6 Mo (3 at 2.10 and 3 at 2.14 Å)"}, "lowest_mixture_of_other_formulas": [{"formula": "Mo5N6", "space_group": "P6_3/mcm", "share_of_atoms": 0.306, "formation_energy_eV_per_atom": -0.595, "structure_is_by_analogy": true}, {"formula": "MoPt", "space_group": "Pmma", "share_of_atoms": 0.286, "formation_energy_eV_per_atom": -0.348, "structure_is_from": "the Materials Project"}, {"formula": "Mo", "share_of_atoms": 0.218}, {"formula": "PtCu7", "space_group": "Fm-3m", "share_of_atoms": 0.191, "formation_energy_eV_per_atom": -0.088, "structure_is_from": "Alexandria"}], "energy_above_that_mixture_meV_per_atom": -46}, "structure": {"cell": {"a": 6.758}, "sites": [["Mo", "12b", 0.0389, 0.1256, 0.8049], ["Pt", "4a", 0.5655, 0.5655, 0.5655], ["Cu", "4a", 0.1855, 0.1855, 0.1855], ["N", "4a", 0.8726, 0.8726, 0.8726]], "relaxed_in": "r²SCAN", "before_relaxation": {"source": "a guess, made by putting other elements into another crystal's structure, and relaxing or resizing it with learned potentials", "space_group": "P2_13", "cell": {"a": 6.768}, "sites": [["Mo", "12b", 0.0376, 0.1177, 0.8059], ["Pt", "4a", 0.5659, 0.5659, 0.5659], ["Cu", "4a", 0.1871, 0.1871, 0.1871], ["N", "4a", 0.8661, 0.8661, 0.8661]]}}, "notes_on_the_results": {"notes": ["The relaxed crystal is itself among the listed phases, one built by analogy with a form of Mo₃FePtN.", "No lower state came from starting with parallel spins."]}, "run_times": {"relaxation_and_ground_state": ["The learned potential PET-MAD, first guess at the structure, which DFT may not use (24 atoms): 18 s on 4 vCPUs (AMD EPYC).", "r²SCAN single point, 4 runs (24 atoms): from 27 s (108 k-points, light settings) to 58 s (108 k-points, spin-polarised, light settings) on 4 vCPUs (Intel Xeon), summing to 2.8 min.", "r²SCAN single point (24 atoms, 432 k-points): 37 s on 16 vCPUs (Intel Xeon).", "r²SCAN relaxation (24 atoms, 128 k-points, 6 steps): 26 s on 16 vCPUs (Intel Xeon).", "r²SCAN single point with band energies (24 atoms, 128 k-points, bands at 58 k-points): 36 s on 16 vCPUs (Intel Xeon).", "r²SCAN single point with density of states (24 atoms, 54 k-points, 432-point k-mesh for the density of states): 28 s on 16 vCPUs (Intel Xeon).", "r²SCAN+SOC single point with density of states (24 atoms, 54 k-points, 432-point k-mesh for the density of states): 92 s on 16 vCPUs (Intel Xeon).", "Together these used 71 vCPU-minutes."]}}